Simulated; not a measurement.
{"formula": "Cd4Te3Se", "space_group": "Pmm2", "property": "point defect", "of": {"defect": "interstitial H"}, "method": {"name": "DD-RSH-CAM supercell at one k-point, with the atoms held where r²SCAN+rVV10 left them after a search in PBEsol, and corrected for its size", "program": "VASP 6.6.1, with our DFT code for the band gap and the permittivities, and pydefect 0.10.1 for the correction", "known_error": "Hydrogen's levels were 0.13 eV from measured ones on average in eight semiconductors."}, "notes": ["Charges from +1 to −1 were calculated, in a supercell of 48 atoms whose images lie 11.1 Å apart. There, at one mean-value k-point, away from Γ, VASP relaxed eleven defect structures with PBEsol, and then, with r²SCAN+rVV10, the best at each charge that the defect held. A relaxation stops, often at its first step in the second functional, once it is predicted to gain under 4 meV more in the first or 8 meV in the second, and that gain is counted. One that runs out of steps may have up to 50 meV left. The size correction (after Kumagai and Oba) uses a static permittivity of 10.4 to 10.5 by axis.", "Only its likeliest places were calculated, so a lower one may have been missed. Only the nearest neighbours are listed, so longer bonds may be left out.", "The remaining notes are on the crystal's structure and ground state.", "Without spin–orbit coupling, a narrow gap in r²SCAN+rVV10 of a compound of Sb, Te, Hg or Tl can be too wide as well as too narrow.", "With spin–orbit coupling a gap in r²SCAN+rVV10 is usually too narrow, so it needn't be nearer the real one than the gap without."], "structure": {"cell": {"a": 4.538, "b": 9.084, "c": 6.394}, "sites": [["Cd", "1a", 0, 0, 0], ["Cd", "1b", 0, 0.5, 0.0353], ["Cd", "2h", 0.5, 0.2618, 0.5], ["Te", "1c", 0.5, 0, 0.2603], ["Te", "2g", 0, 0.2581, 0.7595], ["Se", "1d", 0.5, 0.5, 0.2581]], "relaxed_in": "r²SCAN+rVV10", "starting_structure": "a calculated one from the Materials Project"}, "values": {"host_band_gap_eV": 1.78, "stable_charges": [1, -1], "transition_levels": [{"charges": "+1/-1", "above_valence_band_eV": 1.46, "below_conduction_band_eV": 0.32}]}, "ground_state": {"method": "r²SCAN+rVV10", "program": "our DFT code", "energy_above_hull_meV_per_atom": 8, "magnetic_order": "none"}, "notes_on_the_results": {"notes": ["VASP then ran DD-RSH-CAM on three of the defect's structures and on the perfect cell, with the atoms held. Those are the states that were stable in r²SCAN or might become so, and the hybrid hasn't tested any other charge. The valence-band top is the perfect cell's highest level, moved by r²SCAN's step from its k-point to the true top, and the gap of 1.8 eV is DD-RSH-CAM's by our DFT code. These values leave out spin–orbit coupling, which narrows the ground state's gap by 0.21 eV. DD-RSH-CAM's share of exact exchange falls from 100% at short range to 14% at long range, which is the inverse of the crystal's electronic permittivity, and is half way between at 0.4 Å.", "As the Fermi level rises through the gap, the defect's charge goes from +1 to −1. (+1/−1) lies 1.46 eV above the valence-band top and 0.32 eV below the conduction-band bottom. It takes more than one electron at once (negative U), and there the charge 0 lies 0.31 eV higher by a hydrogen-like estimate.", "Counting from the valence-band top, the study from r²SCAN+rVV10's energies, in HSE06's gap of 1.4 eV, has (+1/−1) at 1.07 eV. That puts (+1/−1) 0.32 eV below HSE06's conduction-band bottom.", "At a charge of +1, it has 1 Se at 1.49 Å, and one Cd atom has moved 0.8 Å away from it. At a charge of −1, it has 2 Cd at 1.92 to 1.97 Å."]}, "run_times": {"this_property": ["Our DFT code, r²SCAN DFPT permittivity and Born charges with their ground state (8 atoms, 96 k-points, 576-point k-mesh for the density and further k-points of its own for the field's response): 66 s on 16 vCPUs (AMD EPYC).", "Our DFT code, RPA@r²SCAN dielectric matrix at one q-point with its ground state (8 atoms, 2 k-points, 1,100 empty bands, 150 eV screening cutoff): 11 s on 16 vCPUs (AMD EPYC).", "Our DFT code, DD-RSH-CAM single point (8 atoms, 72 k-points): 2.3 min on 16 vCPUs (Intel Xeon).", "Our DFT code, DD-RSH-CAM's screened stand-in single point with band energies (8 atoms, 72 k-points, bands at 1 k-point): 98 s on 16 vCPUs (AMD EPYC).", "Our DFT code, r²SCAN single point, 2 runs (8 atoms): 12 s (36 k-points) and 19 s (140 k-points) on 4 vCPUs.", "Our DFT code, r²SCAN single point with band energies, 3 runs (8 atoms): from 8 s (36 k-points, bands at 4 k-points) to 22 s (36 k-points, bands at 78 k-points) on 4 vCPUs, summing to 50 s.", "Our DFT code, HSE06 single point with band energies (8 atoms, 72 k-points, bands at 1 k-point): 98 s on 16 vCPUs (AMD EPYC).", "Our DFT code, r²SCAN DFPT Γ-point phonons, permittivity and Born charges with their ground state (8 atoms, 96 k-points, 350-point k-mesh for the density and further k-points of its own for the field's response): 18 min on 4 vCPUs (Intel Xeon 6975P-C).", "pydefect, finite-size charge corrections, 16 runs: 2 to 4 s each on 4 vCPUs, summing to 40 s.", "Its runs, timed or not, include those on the perfect crystal, and the semilocal search for the defect's structures."]}}